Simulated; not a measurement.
{"formula": "NbB2", "space_group": "P6/mmm", "property": "vacancy", "of": {"defect": "B vacancy", "charge": 0}, "method": {"name": "r²SCAN supercell, relaxed in a fixed cell", "program": "dft", "known_error": "In 25 pure metals the vacancy's energy was 0.3 eV from the measured one on average and up to 1.1 eV off; no alloy or metallic compound was checked, and of magnetic compounds only two oxides, whose O vacancies were 0.3 and 0.9 eV too high."}, "notes": ["It is in a supercell of 81 atoms that repeats every 9.3 Å.", "In the compound the chemical potential of B is at most its element's, and wherever it is lower, the vacancy costs less by as much."], "structure": {"cell": {"a": 3.103, "c": 3.322}, "sites": [["Nb", "1a", 0, 0, 0], ["B", "2d", "1/3", "2/3", 0.5]], "relaxed_in": "r²SCAN", "starting_structure": "a calculated one from the Materials Project"}, "values": {"formation_energy_with_its_atom_put_in_its_element_eV": 0.17, "the_same_with_no_atom_moved_eV": 0.23, "element_as": "α-rhombohedral B (space group R-3m)", "change_of_net_moment_muB": 0.0}, "ground_state": {"method": "r²SCAN", "program": "dft", "energy_above_hull_meV_per_atom": 0, "magnetic_order": "none"}, "notes_on_the_results": {"notes": ["Relaxing moves the nearest atoms: 3 B by 0.02 Å outwards on average.", "A learned potential (PET-OMat) gave DFT its first guess, and found no other low minimum by pushing the atoms around this vacancy."]}, "run_times": {"this_property": ["The learned potential PET-OMat, relaxations of a supercell with a vacancy (80 atoms, 1 defect position): 29 s on 16 vCPUs (AMD EPYC).", "r²SCAN relaxation in a fixed cell, 2 runs (3×3×3 k-mesh, 3 steps): 77 s (80 atoms) and 92 s (81 atoms) on 16 vCPUs.", "r²SCAN single point, 4 runs (80 atoms): from 21 s (3×3×3 k-mesh) to 1.7 min (294 k-points) on 16 vCPUs, summing to 4.6 min.", "r²SCAN single point, 2 runs (3 atoms): 1 s (9×9×9 k-mesh) and 3 s (7,938 k-points) on 4 vCPUs (AMD EPYC).", "Together these used 2.1 vCPU-hours.", "Its runs, timed or not, include those on the perfect crystal, but not any shared ones behind its element's energy."]}}